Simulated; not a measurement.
{"material": "amorphous B₆₇H₃₃ at 2.005 g/cm³", "family": "covalent amorphous films", "design": {"base": "B", "second": "H", "second_percent": 33, "third": null, "third_percent": 0, "fourth": null, "fourth_percent": 0, "packing": 99}, "nominal_atomic_percent": {"B": 67.0, "H": 33.0}, "method": "Learned potentials (NEPs) cooled 6 melts of about 130 atoms (starting temperature 2000 to 2200 K) at 4.4 to 19 K/ps, at the design's density. Of several coolings of each, the amorphous one of lowest energy was annealed by the learned potential PET-MAD. The amorphous ones were 6 from NEP89. r²SCAN+rVV10 then relaxed each glass's atoms at 0 K. Springs hindered gas molecules from forming while it was hot, and where there is Si they also hinder any O from bonding to C or H. The density is an input. So fast a quench leaves far more dangling bonds than a real film has, and the composition may really crystallise or unmix. VASP then calculated the cells in r²SCAN+rVV10 at one k-point, without spin. A cell counts as relaxed if no force is over 0.15 eV/Å. A learned potential proposes how the ions follow a strain or a field, and directions in which it slides are pinned. That can leave one cell's modulus a fifth too high. The moduli are Voigt's averages, an upper bound. Neighbours are counted within 0.4 Å of the sum of their covalent radii but not across four-membered rings, and their means are over the atoms other than hydrogen. The mean bond length averages each kind of bond's median, and leaves out bonds to hydrogen. The formation energy is from the elements' crystals and molecules, whose runs had their own cutoff and k-meshes, with no correction. The electrons' responses are plain r²SCAN's. The spectrum is of independent electrons on a finer mesh, with the empty bands raised by HSE06's shift. The index is at 633 nm, from ε∞ in a finite field, with that spectrum's dispersion. A defect's absorption can pull a cell's index below √ε∞.", "check_against_measurements": {"summary": "Against measurements on deposited films, at their measured densities, this method's mean error, and its root-mean-square error in a change, were: Young's modulus 15% high and 31% (9 cases, and 4 with no value); index 31% high and 76% (10 cases, and 7 with no value); dielectric constant κ 4% low and 23% (13 cases, and 1 with no value). Over amorphous materials of all sorts, they were 1% high and 2% for 50 bond lengths, and 1% high and 13% for 53 coordination numbers. The index did no better than predicting no change. No formation energy or thermal conductivity was compared.", "properties": {"Young's modulus": {"bar": "missed, with an error in a change of 31%, against a bar of 22% and 143% for predicting no change", "least_change_taken_as_resolved": "37%"}, "dielectric constant κ": {"bar": "missed, with an error in a change of 23%, against a bar of 15% and 40% for predicting no change", "least_change_taken_as_resolved": "27%"}, "mean bond length": {"bar": "missed, with an error in a change of 2.7% among films, against a bar of 2% and 22% for predicting no change", "least_change_taken_as_resolved": "4%"}, "mean coordination number": {"bar": "missed, with an error in a change of 13% (15% among films), against a bar of 10% and 69% for predicting no change", "least_change_taken_as_resolved": "17%"}}, "failed": {"refractive index": "an error in a change of 76%, against a bar of 3.5% and 18% for predicting no change"}}, "density_g_per_cm3": {"mean": 2.005, "standard_error": 0.0, "cells": 5}, "youngs_modulus_gpa": {"mean": 213.945, "standard_error": 3.513, "cells": 5}, "mean_coordination": {"mean": 6.242, "standard_error": 0.032, "cells": 5}, "mean_bond_length_angstrom": {"mean": 1.759, "standard_error": 0.003, "cells": 5}, "formation_energy_ev_per_atom": {"mean": 0.113, "standard_error": 0.005, "cells": 5}, "pressure_gpa": {"mean": 13.755, "standard_error": 0.552, "cells": 5}, "reuss_lower_bound_on_youngs_modulus_gpa": 198.993, "neighbours": {"B": {"B": {"number": 5.682, "median_distance_angstrom": 1.759}, "H": {"number": 0.56, "median_distance_angstrom": 1.178}}, "H": {"B": {"number": 1.136, "median_distance_angstrom": 1.178}}}, "notes_on_the_results": {"remarks": ["At this density 1 of the 6 melts ended with a large hole, or with no network that runs through the cell in all three directions, and is left out.", "Cell 1 gave no response to a field. Its ε∞ was very uneven or far too large, as a level in the gap can make it, and is left out.", "Cell 4 gave no response to a field. The electrons didn't reach self-consistency.", "HSE06's highest filled and lowest empty levels at Γ, which may be a defect's, lie 1.38, 1.32, 1.27 eV apart in the cells. It puts the six levels on each side of the gap 0.60 eV further apart, on average, than r²SCAN does."]}, "run_times": ["melt and quenches on learned NEPs in LAMMPS, and an anneal on PET-MAD-S 1.6, 6 runs (128 to 130 atoms): 5,410 to 7,908 s each on 4 vCPUs (AMD EPYC, Intel Xeon).", "r²SCAN+rVV10 relaxation in VASP, 5 runs (128 to 130 atoms): 336 to 902 s each on 16 vCPUs (AMD EPYC, Intel Xeon).", "r²SCAN response to a field in VASP, 2 runs (130 atoms): 802 to 1,022 s each on 16 vCPUs (AMD EPYC).", "r²SCAN+rVV10 force constants in VASP, 2 runs (130 atoms): 537 to 724 s each on 16 vCPUs (AMD EPYC).", "r²SCAN+rVV10 elastic constants in VASP, 5 runs (128 to 130 atoms): 643 to 1,509 s each on 16 vCPUs (AMD EPYC, Intel Xeon).", "HSE06 levels in VASP, 3 runs (128 to 130 atoms): 55 to 57 s each on 16 vCPUs (AMD EPYC).", "r²SCAN optical spectrum in VASP, 3 runs (128 to 130 atoms): 184 to 236 s each on 16 vCPUs (AMD EPYC, Intel Xeon).", "r²SCAN response to a field in VASP, with no result: 2,584 s on 16 vCPUs (AMD EPYC)."]}